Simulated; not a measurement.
{"formula": "Rh3Zn2Ge2", "space_group": "R-3m", "property": "relaxed structure and formation energy", "method": {"name": "r²SCAN", "program": "dft", "known_error": "On alloys and other crystals with few anions or none in our tests, it missed measured formation enthalpies by 0.05 eV per atom and volumes by 1.5% on average. Its competing phases and elements may have used any of our builds. Put on one zero, their energies agreed within 0.13 meV per atom in nine of ten, but about one magnetic run in fifty ended in another state."}, "notes": ["A learned potential took the relaxation's first steps, and DFT finished it. No distortion of lower symmetry was looked for, except any that an order of spins or orbitals brings, so the crystal may be unstable against one.", "The hull is built from a list of measured and predicted phases of these elements, in the same method. Most of those were relaxed by a learned potential and then loosely by DFT, which in a few left the potential's cell as it was.", "In our tests the cohesive energies of 22 transition metals missed by 0.4 eV per atom on average, and a compound carries its elements' errors in proportion.", "The states at the Fermi level are averaged over about 0.1 eV.", "A label such as Rh1 counts that element's sites, in the structure's order.", "The formation energy is relative to fcc Rh, hcp Zn and diamond Ge.", "Our list of phases has no other structure of this formula, so none was compared."], "values": {"formation_energy_eV_per_atom": -0.43, "energy_above_hull_meV_per_atom": 83, "cohesive_energy_eV_per_atom": 4.29, "band_gap_eV": 0.0, "states_at_fermi_level_per_eV_per_atom": 0.47, "unenhanced_sommerfeld_coefficient_mJ_per_K2_per_mol_of_atoms": 1.11, "density_g_per_cm3": 9.41, "volume_Å3_per_atom": 14.74, "magnetic_order": "none", "dimensions_of_bonding": 3, "is_polar": false, "nearest_neighbours_Å": {"Rh–Ge": 2.44, "Rh–Zn": 2.57}, "neighbours": {"Rh1": "6 Ge at 2.67 Å, 2 Zn at 2.74 Å and 6 Rh at 2.84 Å", "Rh2": "4 Ge (3 at 2.44 and 1 at 2.61 Å), 4 Zn (1 at 2.57 and 3 at 2.73 Å) and 3 Rh at 2.84 Å", "Zn": "5 Rh (1 at 2.57, 3 at 2.73 and 1 at 2.74 Å), 3 Zn at 2.75 Å and 3 Ge at 2.90 Å", "Ge": "7 Rh (3 at 2.44, 1 at 2.61 and 3 at 2.67 Å) and 3 Zn at 2.90 Å"}, "shortest_distances_of_other_pairs_Å": {"Ge–Ge": 3.31}, "lowest_mixture_of_other_formulas": [{"formula": "RhGe", "space_group": "Pnma", "share_of_atoms": 0.5, "formation_energy_eV_per_atom": -0.558, "structure_is_from": "the Materials Project"}, {"formula": "RhZn3", "space_group": "I4/mmm", "share_of_atoms": 0.286, "formation_energy_eV_per_atom": -0.386, "structure_is_from": "Alexandria"}, {"formula": "Rh3Zn2Ge", "space_group": "P-3m1", "share_of_atoms": 0.214, "formation_energy_eV_per_atom": -0.575, "structure_is_by_analogy": true}], "energy_above_that_mixture_meV_per_atom": 83}, "structure": {"cell": {"a": 4.19, "c": 20.363}, "sites": [["Rh", "3a", 0, 0, 0], ["Rh", "6c", 0, 0, 0.2606], ["Zn", "6c", 0, 0, 0.1344], ["Ge", "6c", 0, 0, 0.3889]], "relaxed_in": "r²SCAN", "before_relaxation": {"source": "a calculated one from the Alexandria database", "space_group": "R-3m", "cell": {"a": 4.233, "c": 20.615}, "sites": [["Rh", "3a", 0, 0, 0], ["Rh", "6c", 0, 0, 0.2607], ["Zn", "6c", 0, 0, 0.1347], ["Ge", "6c", 0, 0, 0.3887]]}}, "notes_on_the_results": {"notes": ["No lower state came from starting with parallel spins."]}, "run_times": {"relaxation_and_ground_state": ["The learned potential PET-MAD, first guess at the structure, which DFT may not use (7 atoms): 10 s on 4 vCPUs (Intel Xeon).", "r²SCAN single point, 5 runs (7 atoms): from 7 s (338 k-points, light settings) to 10 s (864 k-points) on 4 vCPUs (AMD EPYC), summing to 44 s.", "r²SCAN relaxation (7 atoms, 392 k-points, 6 steps): 14 s on 4 vCPUs (AMD EPYC).", "r²SCAN relaxation (7 atoms, 864 k-points, 4 steps): 10 s on 16 vCPUs (AMD EPYC).", "r²SCAN single point with band energies (7 atoms, 500 k-points, bands at 213 k-points): 14 s on 4 vCPUs (AMD EPYC).", "Together these used 8.1 vCPU-minutes."]}}